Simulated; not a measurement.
{"fragment": "SiI2", "formula": "SiI2", "face": "CoSi₂(110)", "about": "Part of a network of reactions for the thermal atomic layer deposition of CoSi2 on itself. The slab was cut from the crystal at rev-vdW-DF2's lattice (a = 5.349 Å), and is 7.6 Å thick, with its lowest 60% of atoms held and Co and Si outermost. In rev-vdW-DF2 its surface energy is 16% above that of the lowest face that was tried, (111), at chemical potentials midway between those of the film's equilibria with its two neighbouring solids. In rev-vdW-DF2's tests of this slab with Cl, CO and an adatom, a finer k-mesh than the energies' moved an energy of adsorption by up to 0.03 eV (1.8%), a wider cell (where the site was the same) by 0.02 eV (1.3%), and more held layers by 0.03 eV (1.8%), where the percentages are of those energies' mean size.", "method": "Plane-wave PAW DFT. rev-vdW-DF2 made the structures and vibrations, from starts that learned potentials proposed, and r²SCAN+rVV10, optB88-vdW and RPBE are single points on those structures. optB88-vdW is close kin to rev-vdW-DF2, so their agreement shows little, and RPBE has no dispersion, so it binds large fragments too weakly. A star marks what is adsorbed. Each fragment is alone in its cell on a clean face, where a film that grows is crowded and rough. Energies are electronic, with no zero-point energy unless they say so. The slab is Co30Si60, with its lowest 54 atoms held, in a cell of 1.21 nm² by 25 Å, with a dipole correction. Its k-mesh is 2×2 shifted for structures and 3×3 shifted for energies, which are extrapolated from a Gaussian smearing of 0.2 eV. Each energy had a search for lower electronic states. rev-vdW-DF2's also tested for a magnet, and the other methods have spin only where it found one. Free molecules and solids were relaxed in rev-vdW-DF2 too, in cells and meshes of their own, and each method has one cutoff for them and the slab. Atoms count as bonded within 1.22 times the sum of their covalent radii plus 0.1 Å, and hollows of different stacking aren't told apart. Wavenumbers are with the slab held still, so by the reduced mass the stretch of a bond to one of its atoms is too low, by up to about half where that atom is much the lighter.", "search": "The learned potential PET-MAD relaxed 112 starts, which were made by docking it at random sites. It then tried 64 changes to the lowest. Another learned potential relaxed 144 more starts. DFT relaxed 5 of the proposed structures.", "known_errors": ["Against 9 binding energies of H, O and small molecules on Ru, Rh and Ir, derived from measurements, the mean absolute error was 0.33 eV (29% of the mean size) in rev-vdW-DF2, 0.49 (43%) in r²SCAN+rVV10, 0.33 (29%) in optB88-vdW and 0.29 (25%) in RPBE. In rev-vdW-DF2, all of them were too strong. RPBE's error is mostly that of NH₃ and two alkanes, which it binds too weakly or not at all. In rev-vdW-DF2, 7 differences between them of over 0.2 eV (0.61 on average) were 25% off, and 100% had the right sign. So rev-vdW-DF2 missed our pass mark (0.2 eV and 25%, with differences under 50% off and 85% right in sign). Trends between faces are barely tested. No measured case had a halogen, a precursor or a large ligand, or was on Mo or a compound.", "A random 75 early fragments were searched again, about three times as hard and from another seed. In rev-vdW-DF2 that found a state over 0.1 eV lower (3% of a mean formation energy) in 6 of them, by at most 0.8 eV. The larger ones among them had had about 50 to 65 starts on PET-MAD, where later ones have 112."], "first_starts_that_became_something_else_on_PET-MAD": {"SiI* + I*": 43, "2 I* + Si*": 11}, "adsorption_energy_eV": {"reaction": "SiI2(g) → SiI2*", "rev-vdW-DF2": -2.68, "r²SCAN+rVV10": -2.99, "optB88-vdW": -2.58, "RPBE": -1.67, "range": "1.32 eV, 53% of their mean size (0.41 eV without RPBE)", "signs": "agree"}, "formation_energy_eV": {"reaction": "2 HI(g) + SiH4(g) → SiI2* + 3 H2(g)", "rev-vdW-DF2": -2.76, "r²SCAN+rVV10": -2.81, "optB88-vdW": -2.7, "RPBE": -1.7, "range": "1.11 eV, 45% of their mean size (0.11 eV without RPBE)", "signs": "agree"}, "desorption": {"about": "Whole, by detailed balance with an ideal gas, assuming that every collision sticks with no barrier, on 15 sites a nm². It may react sooner. The adsorbate's atoms vibrate harmonically on a rigid slab, with imaginary modes and those under 50 cm⁻¹ raised to that, which understates the entropy of what is loosely bound.", "°C": [200, 300, 400], "rev-vdW-DF2_zero_point_change_on_adsorbing_eV": 0.02, "free_energy_of_adsorption_at_10_Pa_eV": {"rev-vdW-DF2": [-1.33, -1.06, -0.8], "r²SCAN+rVV10": [-1.64, -1.38, -1.11], "optB88-vdW": [-1.23, -0.96, -0.7], "RPBE": [-0.32, -0.05, 0.21]}, "log10_rate_constant_per_s": {"rev-vdW-DF2": [-10.4, -5.7, -2.4], "r²SCAN+rVV10": [-13.8, -8.5, -4.7], "optB88-vdW": [-9.4, -4.8, -1.6], "RPBE": [0.3, 3.2, 5.2], "range": [14.1, 11.7, 9.9], "range_without_RPBE": [4.4, 3.7, 3.1]}}, "in_rev-vdW-DF2": {"bonded": "I to 1 Co (×2); Si to 1 Co and 2 Si", "bonds_to_the_slab_Å": {"I1–Co(s)": [2.71], "Si2–Si(s)": [2.47, 2.48], "Si2–Co(s)": [2.54], "I3–Co(s)": [2.6]}, "own_bonds_Å": {"I1–Si2": 2.59, "Si2–I3": 3.06}, "bader_charge_e": -0.24, "bader_charges_e": {"I1": -0.3, "Si2": 0.35, "I3": -0.28}, "work_function_eV": {"clean": 5.09, "with_it": 5.09}, "d_band_centre_of_the_bonded_atoms_when_clean_eV": -1.17, "largest_move_of_a_slab_atom_Å": 0.15, "wavenumbers_cm-1": "28 33 43 46 83 105 211 234 267", "poses_and_their_eV_above_it_on_the_structures_mesh": [["I to 1 Co (×2); Si to 1 Co and 2 Si", 0.0], ["I to 1 Co; Si to 1 Co and 1 Si", 0.09], ["Si to 1 Co and 1 Si; I to 1 Co and 1 Si", 0.15]], "structure_Å": "I1 0.00 0.00 2.82; Si2 2.09 0.73 1.49; I3 4.75 1.66 2.68; Co(s) 0.07 0.04 0.11; Si(s) 0.86 2.33 0.04; Si(s) 2.11 -1.27 0.04; Co(s) 5.21 1.85 0.14"}, "run_times": ["a search for a fragment's poses with the learned potential PET-MAD (93 atoms): 750 s on 16 vCPUs (Intel Xeon).", "relaxations with a learned potential, and not DFT (93 atoms): 15 s on one shared H100.", "rev-vdW-DF2 relaxation of a slab, 6 runs (90 to 93 atoms): 25 to 520 s each on 16 vCPUs (AMD EPYC, Intel Xeon).", "rev-vdW-DF2 single point on a slab, with a search for lower electronic states, 4 runs (90 to 93 atoms): 59 to 495 s each on 16 vCPUs (AMD EPYC, Intel Xeon).", "r²SCAN+rVV10 single point on a slab, with a search for lower electronic states, 2 runs (90 to 93 atoms): 132 to 171 s each on 16 vCPUs (AMD EPYC).", "optB88-vdW single point on a slab, with a search for lower electronic states, 2 runs (90 to 93 atoms): 124 to 154 s each on 16 vCPUs (Intel Xeon).", "RPBE single point on a slab, with a search for lower electronic states, 2 runs (90 to 93 atoms): 33 to 38 s each on 16 vCPUs (AMD EPYC).", "rev-vdW-DF2 force constants of an adsorbate by finite differences in the DFT code (93 atoms): 803 s on 16 vCPUs (Intel Xeon)."]}